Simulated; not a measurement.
{"formula": "Rb4P21I", "space_group": "Cmcm", "property": "surface energy and band edges", "of": {"face": "(1 1 0)", "termination": "half a plane of P, with I at 1.05 Å beneath it as cut"}, "method": {"name": "r²SCAN+rVV10 on a slab, with HSE06 for the band edges that are marked so", "program": "dft", "known_error": "In our tests on ten faces, ionisation energies were on average 0.4 eV off in HSE06 and 0.8 in r²SCAN, and up to 1.1 and 1.7 too low (MgO), and seven faces' affinities 0.3 and 0.4 eV off on average, and up to 0.9 and 1.2; the surface energy is untested."}, "notes": ["The cut leaves half of one plane on each side, and a face that ends in a whole plane can have very different values.", "The cut breaks 8.0 Rb–P (3.33 to 3.74 Å), 3.2 Rb–I (3.80 Å) and 1.6 P–P (2.23 Å) bonds per nm², for the two new faces together.", "The slab is bare and stoichiometric. A learned potential (PET-OMat) chose its cut and starting positions, from which r²SCAN+rVV10 relaxed it, with its middle held. A reconstruction may have been missed.", "The values leave out spin–orbit coupling.", "The remaining notes are on the crystal's structure and ground state.", "The gap in r²SCAN+rVV10 is typically 20 to 30% too narrow, by our tests."], "values": {"surface_energy_J_per_m2": 0.25, "ionisation_energy_eV": 4.88, "electron_affinity_eV": 3.51, "ionisation_energy_hse06_eV": 5.12, "electron_affinity_hse06_eV": 3.22, "gap_at_face_eV": 1.36, "tensile_surface_stress_averaged_over_directions_N_per_m": 0.1, "outer_atoms_move_out_from_slab_middle_A": {"P": 0.15}}, "structure": {"cell": {"a": 22.008, "b": 13.211, "c": 9.796}, "sites": [["Rb", "8e", 0.1204, 0, 0], ["Rb", "8g", 0.0846, 0.3351, 0.25], ["P", "4c", 0, 0.5423, 0.25], ["P", "8f", 0, 0.3512, 0.5858], ["P", "8g", 0.1728, 0.5562, 0.25], ["P", "8g", 0.2202, 0.223, 0.25], ["P", "8g", 0.2301, 0.061, 0.25], ["P", "16h", 0.0743, 0.2427, 0.6345], ["P", "16h", 0.1506, 0.3398, 0.5752], ["P", "16h", 0.2211, 0.2192, 0.5841], ["I", "4c", 0, 0.0906, 0.25]], "relaxed_in": "r²SCAN+rVV10", "starting_structure": "a measured one from the Crystallography Open Database", "slab": {"atoms": 104, "thickness_A": 22.7, "surface_cell": {"a": 9.8, "b": 12.83, "gamma": 90.0}}}, "ground_state": {"method": "r²SCAN+rVV10", "program": "dft", "energy_above_hull_meV_per_atom": 0, "magnetic_order": "none"}, "notes_on_the_results": {"notes": ["Relaxing forms new P–P bonds of 2.24 Å in place of severed ones."]}, "run_times": {"this_property": ["The learned potential PET-OMat, first guess at the structure, which DFT may not use (52 atoms): 14 s on 4 vCPUs (AMD EPYC).", "The learned potential PET-OMat, screening and relaxations of candidate slabs, 4 runs: from 2.5 min (at most 128 atoms, 1 face) to 5.7 min (at most 128 atoms, 9 faces) on 16 vCPUs, summing to 18 min.", "r²SCAN+rVV10 relaxation in a fixed cell, 7 runs (cell with vacuum): from 58 s (52 atoms, 4 k-points, 9 steps) to 5.1 min (156 atoms, 9 k-points, 7 steps) on 16 vCPUs (Intel Xeon), summing to 17 min.", "r²SCAN+rVV10 single point, 18 runs: from 19 s (52 atoms, 12 k-points) to 8.0 min (156 atoms, 25 k-points, cell with vacuum) on 16 vCPUs (Intel Xeon), summing to 42 min.", "r²SCAN+rVV10 single point with band energies, 5 runs: from 19 s (52 atoms, 9 k-points, bands at 1 k-point) to 11 min (156 atoms, 25 k-points, bands at 14 k-points, cell with vacuum) on 16 vCPUs (Intel Xeon), summing to 19 min.", "HSE06 single point with band energies (52 atoms, 4 k-points, bands at 1 k-point): 33 s on 32 vCPUs (Intel Xeon).", "HSE06 single point, 3 runs (cell with vacuum): from 70 s (52 atoms, 2 k-points) to 11 min (104 atoms, 4 k-points) on 16 vCPUs (Intel Xeon), summing to 17 min.", "Together these used 31 vCPU-hours.", "These runs were for 5 cuts of its faces together."]}}